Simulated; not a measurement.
{"formula": "Zr3Rh4Zn", "space_group": "R-3m", "property": "plasma frequency and Fermi velocity", "method": {"name": "r²SCAN", "program": "The DFT code and BoltzTraP2 26.3.1", "known_error": "In our tests on 28 metals, its plasma frequencies missed the measured ones by 13% in the median and were mostly too high, most of all in the magnets Fe and FeSn, at 1.7 and 2.6 times the measured."}, "notes": ["BoltzTraP2 interpolated the bands from 396 irreducible k-points. The sums over the Fermi surface are at 300 K, without spin–orbit coupling. The plasma frequency is Drude's, unscreened. All electrons are taken to have one mean free path λ, which isn't calculated. Correlations that make electrons heavier are left out."], "values": {"plasma_frequency_eV": 4.24, "rms_fermi_velocity_1e5_m_per_s": 3.86, "resistivity_times_mean_free_path_1e-16_ohm_m2": 11.2, "lowest_plasma_frequency_eV": 4.14, "highest_plasma_frequency_eV": 4.29, "resistivity_times_mean_free_path_along_best_axis_1e-16_ohm_m2": 11.2, "resistivity_times_mean_free_path_along_worst_axis_1e-16_ohm_m2": 11.3}, "structure": {"cell": {"a": 4.549, "c": 22.347}, "sites": [["Zr", "3a", 0, 0, 0], ["Zr", "6c", 0, 0, 0.2423], ["Rh", "6c", 0, 0, 0.1207], ["Rh", "6c", 0, 0, 0.3727], ["Zn", "3b", 0, 0, 0.5]], "relaxed_in": "r²SCAN", "starting_structure": "a calculated one from the Alexandria database"}, "ground_state": {"method": "r²SCAN", "program": "dft", "energy_above_hull_meV_per_atom": 55, "magnetic_order": "none"}, "notes_on_the_results": {"notes": ["The plasma frequency is 4.29 eV in the ab plane and 4.14 along c, with a root mean square of 4.24. On their own k-mesh, these sums have 0.77 states per eV and atom at the Fermi level.", "The resistivity times λ is 11.2 × 10⁻¹⁶ Ω m² in the ab plane and 11.3 along c, with a harmonic mean of 11.2."]}, "run_times": {"this_property": ["r²SCAN single point with band energies (8 atoms, 392 k-points, bands at 58 k-points): 16 s on 4 vCPUs (AMD EPYC).", "r²SCAN single point with band energies, 4 runs (8 atoms, 392 k-points): from 8 s (bands at 169 k-points) to 16 s (bands at 320 k-points) on 16 vCPUs (AMD EPYC), summing to 47 s.", "BoltzTraP2, band interpolation and Boltzmann transport, 3 runs (8 atoms, 5 bands): from 5 s (169 irreducible k-points) to 7 s (396 irreducible k-points) on 4 vCPUs (AMD EPYC), summing to 18 s.", "Together these used 15 vCPU-minutes."]}}